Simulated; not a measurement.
{"formula": "CrIrSbO6", "space_group": "P4_2nm", "property": "a calculation that gave no result", "of": {"calculation": "magnetocrystalline anisotropy", "settings": {"functional": "r2SCAN", "self-consistent": false}}, "method": {"name": "magnetocrystalline anisotropy, for the crystal as relaxed in r²SCAN+U (U = 1 eV on Cr)", "program": "dft"}, "notes": ["The remaining notes are on the crystal's structure and ground state.", "The magnetic orders were compared without spin–orbit coupling, which is strong on Ir, and can change which is lowest.", "r²SCAN+U can choose the wrong magnetic order, or give one to a crystal that really has none."], "caution": "The crystal's structure or ground state is in some doubt; see the notes after the results.", "structure": {"cell": {"a": 4.565, "c": 9.314}, "sites": [["Cr", "2a", 0, 0, 0], ["Ir", "2a", 0, 0, 0.3341], ["Sb", "2a", 0, 0, 0.6671], ["O", "4c", 0.1926, 0.1926, 0.1642], ["O", "4c", 0.1951, 0.1951, 0.5014], ["O", "4c", 0.1948, 0.1948, 0.8353]], "relaxed_in": "r²SCAN+U (U = 1 eV on Cr)", "starting_structure": "a calculated one from the Alexandria database"}, "ground_state": {"method": "r²SCAN+U", "program": "dft", "energy_above_hull_meV_per_atom": 35, "magnetic_order": "ferrimagnetic"}, "notes_on_the_results": {"notes": ["The anisotropy is not settled, since spin–orbit coupling cants the spins or mixes the levels too strongly for second variation to hold. Second variation gives K = 3.35 MJ/m³, which isn't given as a value. Spin–orbit coupling is added to the collinear state by second variation. In r²SCAN the spin moments within atomic spheres are Cr 2.33, Ir −0.39, O3 −0.08 μB. This calculation leaves out the U, so its moments and gap differ from the ground state's. The net spin moment gives μ₀M = 0.24 T. The magnetic atoms are taken to be those of Cr. Without spin–orbit coupling, and on a rough k-mesh, the gap is about 0.3 eV. The finest k-mesh has 576 points, with 113 empty bands and a smearing of 0.05 eV.", "The remaining notes are on the crystal's structure and ground state.", "The crystal has moments on Ir, which has no U, and in our tests on such compounds the gap in r²SCAN+U was typically a third of HSE06's."]}, "run_times": {"this_calculation": ["r²SCAN single point with force-theorem magnetic anisotropy (18 atoms, 72 k-points, spin-polarised): 59 s on 4 vCPUs (AMD EPYC).", "r²SCAN single point with force-theorem magnetic anisotropy (18 atoms, 72 k-points, 576-point k-mesh for the non-self-consistent bands, spin-polarised): 1.7 min on 16 vCPUs (Intel Xeon).", "pymatgen, Ewald sums of magnetic dipoles: 1 s on 4 vCPUs (Intel Xeon).", "Together these used 31 vCPU-minutes."]}}